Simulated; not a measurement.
{"formula": "Ru2Rh4Pt3", "space_group": "C2/m", "property": "plasma frequency and Fermi velocity", "method": {"name": "r²SCAN", "program": "The DFT code and BoltzTraP2 26.3.1", "known_error": "In our tests on 28 metals, its plasma frequencies missed the measured ones by 13% in the median and were mostly too high, most of all in the magnets Fe and FeSn, at 1.7 and 2.6 times the measured."}, "notes": ["The sums over the Fermi surface are at 300 K, without spin–orbit coupling. The plasma frequency is Drude's, unscreened. All electrons are taken to have one mean free path λ, which isn't calculated. Correlations that make electrons heavier are left out."], "caution": "Some of these results are doubtful; see the notes after them.", "structure": {"cell": {"a": 11.558, "b": 3.823, "c": 6.096, "beta": 108.51}, "sites": [["Ru", "4i", 0.3264, 0, 0.0005], ["Rh", "4i", 0.2199, 0, 0.3252], ["Rh", "4i", 0.4434, 0, 0.6747], ["Pt", "2a", 0, 0, 0], ["Pt", "4i", 0.1133, 0, 0.6675]], "relaxed_in": "r²SCAN", "starting_structure": "a calculated one from the Alexandria database"}, "values": {"plasma_frequency_eV": 5.57, "rms_fermi_velocity_1e5_m_per_s": 4.2, "resistivity_times_mean_free_path_1e-16_ohm_m2": 7.32, "lowest_plasma_frequency_eV": 4.9, "highest_plasma_frequency_eV": 5.92, "resistivity_times_mean_free_path_along_best_axis_1e-16_ohm_m2": 6.39, "resistivity_times_mean_free_path_along_worst_axis_1e-16_ohm_m2": 8.89}, "ground_state": {"method": "r²SCAN", "program": "dft", "energy_above_hull_meV_per_atom": 14, "magnetic_order": "none"}, "notes_on_the_results": {"notes": ["The plasma frequency is 5.92 eV along b, 5.84 at 17° from the normal to the ab plane and 4.90 at 17° from a, with a root mean square of 5.57. On their own k-mesh, these sums have 0.95 states per eV and atom at the Fermi level.", "The resistivity times λ is 6.39 × 10⁻¹⁶ Ω m² along b, 7.10 at 15° from the normal to the ab plane and 8.89 at 15° from a, with a harmonic mean of 7.32.", "A check of the slopes at some points suggests that the interpolation makes the plasma frequency about 4% too low."]}, "run_times": {"this_property": ["r²SCAN single point with band energies, 21 runs (9 atoms, 360 k-points): from 12 s (bands at 168 k-points) to 26 s (bands at 1,020 k-points) on 16 vCPUs (AMD EPYC), summing to 6.8 min.", "BoltzTraP2, band interpolation and Boltzmann transport, 3 runs (9 atoms, 10 bands): from 3 s (168 irreducible k-points) to 11 s (1,171 irreducible k-points) on 4 vCPUs (AMD EPYC), summing to 18 s.", "BoltzTraP2, band interpolation and Boltzmann transport, 2 runs (9 atoms, 10 bands): 65 s (3,416 irreducible k-points) and 4.9 min (9,182 irreducible k-points) on 32 vCPUs.", "Together these used 5.0 vCPU-hours."]}}